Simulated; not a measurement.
{"material": "amorphous Y₀.₈Ti₀.₂O₁.₆ on 4H-SiC", "family": "amorphous insulators on GaN and silicon carbide", "design": {"channel": "4H-SiC", "host": "Y", "guest": "Ti", "share": 0.2, "nitrogen": 0}, "what": "one periodic stack of amorphous Y₀.₈Ti₀.₂O₁.₆ and 4H-SiC(0001), with two interfaces", "formula": "Ti7Y28C120H24O68Si120", "method": "Quenched from the melt with the learned potential PET-MAD, and partly relaxed in r²SCAN with the channel's inner planes held. The barriers use this stack's line-up, HSE06 edges for the channel, and dielectric-dependent PBE0 edges for the vibrating glass. The channel is two mirrored halves, whose backs are capped with hydrogen and face each other across a gap.", "check_against_measurements": {"summary": "Barriers for holes were compared with 18 photoemission values from three groups, mostly of simple oxides on GaN. A change of insulator within one group's values was 0.63 eV off, against 1.03 eV for predicting no change, but among the metal oxides alone it was hardly better than predicting no change. Barriers for electrons failed the same check (1.6 eV off, no better than no change), and oxynitrides, the interface's own dipole and the other properties are unchecked.", "properties": {"barrier for holes": {"bar": "missed, with an error in a change of 0.63 eV, where 0.5 was allowed and predicting no change gives 1.03", "least_change_taken_as_resolved": "0.65 eV"}}, "failed": {"barrier for electrons": "an error in a change of 1.63 eV, against a bar of 0.50 and 1.60 for predicting no change"}}, "known_limit": "Against 12 measured cases on GaN and SiC, ten of this method's conduction edges were within about 0.8 eV, as often high as low. MgO's was about 3 eV too low, and that of an oxide of Al and Ti 1.5 eV too high. So a change in the barrier for electrons between insulators was no better than predicting none.", "caveats": ["By our own rule, a cell is partly crystallised if its cations' strongest Bragg peak is over half a perfect crystal's. Glassy ones have 0.15 to 0.4 of it, and some lie between.", "The hybrid's gaps of these glasses can miss those of real films by about 2 eV either way. Silica's is 9.9 eV against a measured 8.9 (Afanas'ev and Stesmans, 2000), and MgO's barriers on GaN are 2.3 eV for holes and 0.1 for electrons, against a measured 1.2 and 2.8 (Supardan and colleagues, 2019)."], "quench_ps": 13.8, "partly_crystallised": false, "strongest_bragg_peak_of_the_cations": 0.385, "barriers_ev": {"electrons": 0.521, "holes": 1.847}, "r2scan_gap_at_one_k_point_ev": 1.788, "largest_force_left_ev_angstrom": 0.578, "structure_from_learned_potential": {"lattice_angstrom": [[9.228, 5.328, 0.0], [-9.228, 5.328, 0.0], [0.0, 0.0, 44.579]], "sites_fractional": [["Si", 0.9994, 0.4953, 0.6139], ["Si", 0.1654, 0.831, 0.6155], ["Si", 0.999, 0.9985, 0.6161], ["Si", 0.1612, 0.3305, 0.6158], ["Si", 0.335, 0.6697, 0.6143], ["Si", 0.3328, 0.1674, 0.6142], ["Si", 0.4932, 0.4982, 0.616], ["Si", 0.6668, 0.8315, 0.6147], ["Si", 0.4992, 0.9988, 0.6142], ["Si", 0.6624, 0.3344, 0.6142], ["Si", 0.8312, 0.6651, 0.6154], ["Si", 0.8284, 0.1661, 0.6151], ["C", 0.1668, 0.6663, 0.6008], ["C", 0.3319, 0.998, 0.6009], ["C", 0.1635, 0.1653, 0.6012], ["C", 0.3285, 0.499, 0.6014], ["C", 0.5018, 0.8336, 0.6003], ["C", 0.4973, 0.3354, 0.6002], ["C", 0.6639, 0.6639, 0.6014], ["C", 0.8327, 0.9993, 0.6016], ["C", 0.6637, 0.1669, 0.6005], ["C", 0.8328, 0.5001, 0.601], ["C", 0.9985, 0.8323, 0.6015], ["C", 0.9965, 0.3285, 0.6001], ["Si", 0.1669, 0.6668, 0.5584], ["Si", 0.333, 0.9995, 0.5585], ["Si", 0.1656, 0.1663, 0.5587], ["Si", 0.3322, 0.4995, 0.5586], ["Si", 0.5005, 0.8334, 0.5581], ["Si", 0.4995, 0.334, 0.5583], ["Si", 0.6661, 0.6659, 0.5586], ["Si", 0.8335, 1.0, 0.5587], ["Si", 0.6662, 0.1668, 0.5583], ["Si", 0.8332, 0.5003, 0.5585], ["Si", 0.9998, 0.8333, 0.5587], ["Si", 0.9994, 0.3322, 0.5582], ["C", 0.1667, 0.5, 0.5443], ["C", 0.3333, 0.8333, 0.5443], ["C", 0.1667, 1.0, 0.5443], ["C", 0.3333, 0.3333, 0.5443], ["C", 0.5, 0.6667, 0.5443], ["C", 0.5, 0.1667, 0.5443], ["C", 0.6667, 0.5, 0.5443], ["C", 0.8333, 0.8333, 0.5443], ["C", 0.6667, 1.0, 0.5443], ["C", 0.8333, 0.3333, 0.5443], ["C", 0.0, 0.6667, 0.5443], ["C", 0.0, 0.1667, 0.5443], ["Si", 0.1667, 0.5, 0.5018], ["Si", 0.3333, 0.8333, 0.5018], ["Si", 0.1667, 1.0, 0.5018], ["Si", 0.3333, 0.3333, 0.5018], ["Si", 0.5, 0.6667, 0.5018], ["Si", 0.5, 0.1667, 0.5018], ["Si", 0.6667, 0.5, 0.5018], ["Si", 0.8333, 0.8333, 0.5018], ["Si", 0.6667, 1.0, 0.5018], ["Si", 0.8333, 0.3333, 0.5018], ["Si", 0.0, 0.6667, 0.5018], ["Si", 0.0, 0.1667, 0.5018], ["C", 0.1667, 0.6667, 0.4876], ["C", 0.3333, 0.0, 0.4876], ["C", 0.1667, 0.1667, 0.4876], ["C", 0.3333, 0.5, 0.4876], ["C", 0.5, 0.8333, 0.4876], ["C", 0.5, 0.3333, 0.4876], ["C", 0.6667, 0.6667, 0.4876], ["C", 0.8333, 0.0, 0.4876], ["C", 0.6667, 0.1667, 0.4876], ["C", 0.8333, 0.5, 0.4876], ["C", 0.0, 0.8333, 0.4876], ["C", 0.0, 0.3333, 0.4876], ["Si", 0.1667, 0.6667, 0.4453], ["Si", 0.3333, 0.0, 0.4453], ["Si", 0.1667, 0.1667, 0.4453], ["Si", 0.3333, 0.5, 0.4453], ["Si", 0.5, 0.8333, 0.4453], ["Si", 0.5, 0.3333, 0.4453], ["Si", 0.6667, 0.6667, 0.4453], ["Si", 0.8333, 0.0, 0.4453], ["Si", 0.6667, 0.1667, 0.4453], ["Si", 0.8333, 0.5, 0.4453], ["Si", 0.0, 0.8333, 0.4453], ["Si", 0.0, 0.3333, 0.4453], ["C", 1.0, 0.5, 0.4313], ["C", 0.1667, 0.8333, 0.4313], ["C", 0.0, 0.0, 0.4313], ["C", 0.1667, 0.3333, 0.4313], ["C", 0.3333, 0.6667, 0.4313], ["C", 0.3333, 0.1667, 0.4313], ["C", 0.5, 0.5, 0.4313], ["C", 0.6667, 0.8333, 0.4313], ["C", 0.5, 1.0, 0.4313], ["C", 0.6667, 0.3333, 0.4313], ["C", 0.8333, 0.6667, 0.4313], ["C", 0.8333, 0.1667, 0.4313], ["Si", 1.0, 0.5, 0.3888], ["Si", 0.1667, 0.8333, 0.3888], ["Si", 0.0, 0.0, 0.3888], ["Si", 0.1667, 0.3333, 0.3888], ["Si", 0.3333, 0.6667, 0.3888], ["Si", 0.3333, 0.1667, 0.3888], ["Si", 0.5, 0.5, 0.3888], ["Si", 0.6667, 0.8333, 0.3888], ["Si", 0.5, 1.0, 0.3888], ["Si", 0.6667, 0.3333, 0.3888], ["Si", 0.8333, 0.6667, 0.3888], ["Si", 0.8333, 0.1667, 0.3888], ["C", 0.1667, 0.6667, 0.3747], ["C", 0.3333, 0.0, 0.3747], ["C", 0.1667, 0.1667, 0.3747], ["C", 0.3333, 0.5, 0.3747], ["C", 0.5, 0.8333, 0.3747], ["C", 0.5, 0.3333, 0.3747], ["C", 0.6667, 0.6667, 0.3747], ["C", 0.8333, 0.0, 0.3747], ["C", 0.6667, 0.1667, 0.3747], ["C", 0.8333, 0.5, 0.3747], ["C", 0.0, 0.8333, 0.3747], ["C", 0.0, 0.3333, 0.3747], ["H", 0.1667, 0.6667, 0.3507], ["H", 0.3333, 0.0, 0.3507], ["H", 0.1667, 0.1667, 0.3507], ["H", 0.3333, 0.5, 0.3507], ["H", 0.5, 0.8333, 0.3507], ["H", 0.5, 0.3333, 0.3507], ["H", 0.6667, 0.6667, 0.3507], ["H", 0.8333, 0.0, 0.3507], ["H", 0.6667, 0.1667, 0.3507], ["H", 0.8333, 0.5, 0.3507], ["H", 0.0, 0.8333, 0.3507], ["H", 0.0, 0.3333, 0.3507], ["Si", 0.0054, 0.5051, 0.0008], ["Si", 0.1634, 0.8296, 0.0005], ["Si", 0.0095, 0.0062, 0.9979], ["Si", 0.1683, 0.3336, 0.9998], ["Si", 0.3416, 0.6738, 0.0006], ["Si", 0.336, 0.1723, 0.9985], ["Si", 0.5008, 0.5033, 0.9981], ["Si", 0.6681, 0.8387, 0.9978], ["Si", 0.4954, 0.0015, 0.9998], ["Si", 0.6724, 0.3435, 0.9978], ["Si", 0.8346, 0.6776, 0.9997], ["Si", 0.8345, 0.1693, 0.0076], ["C", 0.1713, 0.6684, 0.0151], ["C", 0.3308, 0.0024, 0.0137], ["C", 0.1699, 0.1701, 0.0138], ["C", 0.3337, 0.5012, 0.0136], ["C", 0.506, 0.841, 0.0143], ["C", 0.5035, 0.3369, 0.0131], ["C", 0.6655, 0.6717, 0.0133], ["C", 0.8383, 0.0028, 0.0127], ["C", 0.6672, 0.1713, 0.0127], ["C", 0.8375, 0.5077, 0.0132], ["C", 0.0017, 0.8393, 0.0144], ["C", 0.002, 0.3358, 0.0145], ["Si", 0.1676, 0.6673, 0.0568], ["Si", 0.3324, 0.0003, 0.0561], ["Si", 0.1678, 0.1669, 0.0562], ["Si", 0.3337, 0.4999, 0.0561], ["Si", 0.5009, 0.8342, 0.0564], ["Si", 0.5006, 0.3342, 0.0557], ["Si", 0.6657, 0.6672, 0.0558], ["Si", 0.8342, 0.9993, 0.0566], ["Si", 0.666, 0.1676, 0.0567], ["Si", 0.8337, 0.502, 0.0559], ["Si", 0.0005, 0.8347, 0.0564], ["Si", 0.0011, 0.3343, 0.0574], ["C", 0.1667, 0.5, 0.0705], ["C", 0.3333, 0.8333, 0.0705], ["C", 0.1667, 1.0, 0.0705], ["C", 0.3333, 0.3333, 0.0705], ["C", 0.5, 0.6667, 0.0705], ["C", 0.5, 0.1667, 0.0705], ["C", 0.6667, 0.5, 0.0705], ["C", 0.8333, 0.8333, 0.0705], ["C", 0.6667, 1.0, 0.0705], ["C", 0.8333, 0.3333, 0.0705], ["C", 0.0, 0.6667, 0.0705], ["C", 0.0, 0.1667, 0.0705], ["Si", 0.1667, 0.5, 0.113], ["Si", 0.3333, 0.8333, 0.113], ["Si", 0.1667, 1.0, 0.113], ["Si", 0.3333, 0.3333, 0.113], ["Si", 0.5, 0.6667, 0.113], ["Si", 0.5, 0.1667, 0.113], ["Si", 0.6667, 0.5, 0.113], ["Si", 0.8333, 0.8333, 0.113], ["Si", 0.6667, 1.0, 0.113], ["Si", 0.8333, 0.3333, 0.113], ["Si", 0.0, 0.6667, 0.113], ["Si", 0.0, 0.1667, 0.113], ["C", 0.1667, 0.6667, 0.1271], ["C", 0.3333, 0.0, 0.1271], ["C", 0.1667, 0.1667, 0.1271], ["C", 0.3333, 0.5, 0.1271], ["C", 0.5, 0.8333, 0.1271], ["C", 0.5, 0.3333, 0.1271], ["C", 0.6667, 0.6667, 0.1271], ["C", 0.8333, 0.0, 0.1271], ["C", 0.6667, 0.1667, 0.1271], ["C", 0.8333, 0.5, 0.1271], ["C", 0.0, 0.8333, 0.1271], ["C", 0.0, 0.3333, 0.1271], ["Si", 0.1667, 0.6667, 0.1695], ["Si", 0.3333, 0.0, 0.1695], ["Si", 0.1667, 0.1667, 0.1695], ["Si", 0.3333, 0.5, 0.1695], ["Si", 0.5, 0.8333, 0.1695], ["Si", 0.5, 0.3333, 0.1695], ["Si", 0.6667, 0.6667, 0.1695], ["Si", 0.8333, 0.0, 0.1695], ["Si", 0.6667, 0.1667, 0.1695], ["Si", 0.8333, 0.5, 0.1695], ["Si", 0.0, 0.8333, 0.1695], ["Si", 0.0, 0.3333, 0.1695], ["C", 1.0, 0.5, 0.1834], ["C", 0.1667, 0.8333, 0.1834], ["C", 0.0, 0.0, 0.1834], ["C", 0.1667, 0.3333, 0.1834], ["C", 0.3333, 0.6667, 0.1834], ["C", 0.3333, 0.1667, 0.1834], ["C", 0.5, 0.5, 0.1834], ["C", 0.6667, 0.8333, 0.1834], ["C", 0.5, 1.0, 0.1834], ["C", 0.6667, 0.3333, 0.1834], ["C", 0.8333, 0.6667, 0.1834], ["C", 0.8333, 0.1667, 0.1834], ["Si", 1.0, 0.5, 0.2259], ["Si", 0.1667, 0.8333, 0.2259], ["Si", 0.0, 0.0, 0.2259], ["Si", 0.1667, 0.3333, 0.2259], ["Si", 0.3333, 0.6667, 0.2259], ["Si", 0.3333, 0.1667, 0.2259], ["Si", 0.5, 0.5, 0.2259], ["Si", 0.6667, 0.8333, 0.2259], ["Si", 0.5, 1.0, 0.2259], ["Si", 0.6667, 0.3333, 0.2259], ["Si", 0.8333, 0.6667, 0.2259], ["Si", 0.8333, 0.1667, 0.2259], ["C", 0.1667, 0.6667, 0.2401], ["C", 0.3333, 0.0, 0.2401], ["C", 0.1667, 0.1667, 0.2401], ["C", 0.3333, 0.5, 0.2401], ["C", 0.5, 0.8333, 0.2401], ["C", 0.5, 0.3333, 0.2401], ["C", 0.6667, 0.6667, 0.2401], ["C", 0.8333, 0.0, 0.2401], ["C", 0.6667, 0.1667, 0.2401], ["C", 0.8333, 0.5, 0.2401], ["C", 0.0, 0.8333, 0.2401], ["C", 0.0, 0.3333, 0.2401], ["H", 0.1667, 0.6667, 0.2641], ["H", 0.3333, 0.0, 0.2641], ["H", 0.1667, 0.1667, 0.2641], ["H", 0.3333, 0.5, 0.2641], ["H", 0.5, 0.8333, 0.2641], ["H", 0.5, 0.3333, 0.2641], ["H", 0.6667, 0.6667, 0.2641], ["H", 0.8333, 0.0, 0.2641], ["H", 0.6667, 0.1667, 0.2641], ["H", 0.8333, 0.5, 0.2641], ["H", 0.0, 0.8333, 0.2641], ["H", 0.0, 0.3333, 0.2641], ["Y", 0.7388, 0.5651, 0.8614], ["O", 0.8276, 0.6689, 0.6528], ["O", 0.506, 0.1538, 0.8114], ["Y", 0.7117, 0.9782, 0.7424], ["O", 0.2499, 0.1353, 0.9053], ["Y", 0.3266, 0.2081, 0.7388], ["O", 0.5122, 0.3654, 0.874], ["O", 0.1447, 0.8055, 0.9647], ["O", 0.7425, 0.2377, 0.8568], ["O", 0.9957, 0.993, 0.6539], ["O", 0.8388, 0.7014, 0.9636], ["O", 0.2505, 0.5862, 0.8504], ["Y", 0.5408, 0.3779, 0.9302], ["O", 0.9721, 0.3632, 0.8125], ["Y", 0.872, 0.6972, 0.7461], ["O", 0.7723, 0.8164, 0.7651], ["O", 0.6982, 0.2451, 0.7694], ["O", 0.9923, 0.8035, 0.7902], ["O", 0.5354, 0.9617, 0.708], ["O", 0.9872, 0.0898, 0.9071], ["O", 0.1912, 0.624, 0.7083], ["Y", 0.2979, 0.5059, 0.6849], ["O", 0.6522, 0.335, 0.6504], ["O", 0.364, 0.6874, 0.9647], ["O", 0.8722, 0.0938, 0.779], ["O", 0.02, 0.017, 0.9608], ["Y", 0.8382, 0.8514, 0.9263], ["Y", 0.1378, 0.306, 0.7988], ["Y", 0.9991, 0.5875, 0.8032], ["O", 0.9889, 0.8125, 0.7032], ["Y", 0.6455, 0.176, 0.6829], ["O", 0.4786, 0.4988, 0.6527], ["Y", 0.9425, 0.6128, 0.9342], ["O", 0.8181, 0.1643, 0.6518], ["O", 0.3051, 0.7496, 0.9116], ["Ti", 0.5985, 0.3389, 0.7887], ["O", 0.4297, 0.3381, 0.78], ["Ti", 0.5182, 0.8325, 0.6757], ["O", 0.7077, 0.6673, 0.7086], ["Ti", 0.1488, 0.1921, 0.9299], ["O", 0.8856, 0.9726, 0.8307], ["O", 0.5064, 0.989, 0.6512], ["Ti", 0.8122, 0.3752, 0.7388], ["O", 0.8312, 0.2227, 0.7184], ["Y", 0.7351, 0.1473, 0.8124], ["O", 0.3254, 0.5182, 0.786], ["Y", 0.2017, 0.5293, 0.9347], ["Y", 0.4961, 0.1538, 0.8631], ["O", 0.6664, 0.8701, 0.8963], ["O", 0.0666, 0.8259, 0.906], ["O", 0.1526, 0.3227, 0.9632], ["O", 0.4814, 0.0032, 0.9638], ["Ti", 0.9241, 0.9531, 0.7919], ["Y", 0.9743, 0.3811, 0.8632], ["O", 0.3567, 0.6885, 0.6517], ["Y", 0.5128, 0.582, 0.7544], ["O", 0.1614, 0.2622, 0.845], ["O", 0.017, 0.4988, 0.9647], ["Ti", 0.8273, 0.8057, 0.6829], ["Y", 0.2464, 0.9712, 0.797], ["O", 0.33, 0.1768, 0.9613], ["O", 0.9629, 0.586, 0.8509], ["O", 0.682, 0.3543, 0.9615], ["O", 0.5082, 0.8037, 0.7655], ["O", 0.1247, 0.0933, 0.7856], ["O", 0.8143, 0.9529, 0.7023], ["O", 0.2856, 0.9777, 0.7468], ["Y", 0.5179, 0.8799, 0.9295], ["O", 0.3319, 0.1661, 0.6501], ["O", 0.6673, 0.8274, 0.6525], ["O", 0.5704, 0.651, 0.8473], ["O", 0.4984, 0.5001, 0.9618], ["O", 0.4738, 0.0466, 0.9042], ["O", 0.6815, 0.4719, 0.7525], ["Y", 0.0734, 0.0142, 0.8681], ["O", 0.0075, 0.4875, 0.6497], ["Y", 0.019, 0.6267, 0.6827], ["O", 0.7997, 0.4469, 0.7021], ["Y", 0.975, 0.1675, 0.6849], ["O", 0.2374, 0.7587, 0.7938], ["O", 0.0356, 0.5155, 0.9029], ["Y", 0.2016, 0.0148, 0.6818], ["O", 0.1596, 0.825, 0.6524], ["O", 0.4803, 0.2162, 0.7054], ["O", 0.846, 0.8056, 0.8725], ["Ti", 0.6976, 0.8433, 0.8574], ["Y", 0.1747, 0.7375, 0.8742], ["O", 0.2396, 0.9619, 0.8485], ["Y", 0.3495, 0.4426, 0.8651], ["O", 0.4783, 0.706, 0.7053], ["Y", 0.3321, 0.8, 0.7395], ["O", 0.7407, 0.5578, 0.9103], ["O", 0.1524, 0.3281, 0.6528], ["O", 0.6811, 0.8586, 0.9611], ["O", 0.4042, 0.4328, 0.7184], ["O", 0.9625, 0.5387, 0.754], ["Y", 0.2796, 0.9745, 0.9327], ["O", 0.7255, 0.4747, 0.8134], ["Y", 0.4055, 0.7176, 0.813], ["Y", 0.5881, 0.4418, 0.6876], ["O", 0.6039, 0.9203, 0.8327], ["O", 0.2486, 0.3804, 0.909], ["O", 0.1471, 0.1543, 0.7086]]}, "structure_after_r2scan": {"lattice_angstrom": [[9.228, 5.328, 0.0], [-9.228, 5.328, 0.0], [0.0, 0.0, 44.579]], "sites_fractional": [["Si", 0.9976, 0.493, 0.6141], ["Si", 0.1653, 0.8297, 0.6154], ["Si", 0.999, 0.997, 0.6161], ["Si", 0.1619, 0.3297, 0.6151], ["Si", 0.3337, 0.6664, 0.6141], ["Si", 0.3345, 0.1644, 0.6162], ["Si", 0.4938, 0.4965, 0.6156], ["Si", 0.6668, 0.8301, 0.6144], ["Si", 0.4978, 0.9951, 0.6137], ["Si", 0.6646, 0.3334, 0.6141], ["Si", 0.8303, 0.6635, 0.6155], ["Si", 0.83, 0.1643, 0.6145], ["C", 0.1657, 0.6642, 0.601], ["C", 0.3316, 0.9965, 0.601], ["C", 0.1657, 0.1637, 0.602], ["C", 0.3292, 0.4974, 0.601], ["C", 0.501, 0.8307, 0.6001], ["C", 0.4975, 0.3324, 0.6009], ["C", 0.6639, 0.6629, 0.6013], ["C", 0.8329, 0.9976, 0.6014], ["C", 0.6639, 0.1648, 0.6007], ["C", 0.8327, 0.4993, 0.6008], ["C", 0.9981, 0.8307, 0.6017], ["C", 0.9969, 0.328, 0.5999], ["Si", 0.1666, 0.6664, 0.5585], ["Si", 0.3329, 0.9994, 0.5586], ["Si", 0.1663, 0.1659, 0.559], ["Si", 0.3323, 0.4993, 0.5585], ["Si", 0.5003, 0.8327, 0.5579], ["Si", 0.4992, 0.3331, 0.5586], ["Si", 0.6661, 0.6657, 0.5586], ["Si", 0.8336, 0.9996, 0.5586], ["Si", 0.6661, 0.1665, 0.5583], ["Si", 0.8332, 0.5002, 0.5584], ["Si", 0.9996, 0.833, 0.5588], ["Si", 0.9995, 0.3321, 0.5581], ["C", 0.1667, 0.5, 0.5443], ["C", 0.3333, 0.8333, 0.5443], ["C", 0.1667, 1.0, 0.5443], ["C", 0.3333, 0.3333, 0.5443], ["C", 0.5, 0.6667, 0.5443], ["C", 0.5, 0.1667, 0.5443], ["C", 0.6667, 0.5, 0.5443], ["C", 0.8333, 0.8333, 0.5443], ["C", 0.6667, 1.0, 0.5443], ["C", 0.8333, 0.3333, 0.5443], ["C", 0.0, 0.6667, 0.5443], ["C", 0.0, 0.1667, 0.5443], ["Si", 0.1667, 0.5, 0.5018], ["Si", 0.3333, 0.8333, 0.5018], ["Si", 0.1667, 1.0, 0.5018], ["Si", 0.3333, 0.3333, 0.5018], ["Si", 0.5, 0.6667, 0.5018], ["Si", 0.5, 0.1667, 0.5018], ["Si", 0.6667, 0.5, 0.5018], ["Si", 0.8333, 0.8333, 0.5018], ["Si", 0.6667, 1.0, 0.5018], ["Si", 0.8333, 0.3333, 0.5018], ["Si", 0.0, 0.6667, 0.5018], ["Si", 0.0, 0.1667, 0.5018], ["C", 0.1667, 0.6667, 0.4876], ["C", 0.3333, 0.0, 0.4876], ["C", 0.1667, 0.1667, 0.4876], ["C", 0.3333, 0.5, 0.4876], ["C", 0.5, 0.8333, 0.4876], ["C", 0.5, 0.3333, 0.4876], ["C", 0.6667, 0.6667, 0.4876], ["C", 0.8333, 0.0, 0.4876], ["C", 0.6667, 0.1667, 0.4876], ["C", 0.8333, 0.5, 0.4876], ["C", 0.0, 0.8333, 0.4876], ["C", 0.0, 0.3333, 0.4876], ["Si", 0.1667, 0.6667, 0.4453], ["Si", 0.3333, 0.0, 0.4453], ["Si", 0.1667, 0.1667, 0.4453], ["Si", 0.3333, 0.5, 0.4453], ["Si", 0.5, 0.8333, 0.4453], ["Si", 0.5, 0.3333, 0.4453], ["Si", 0.6667, 0.6667, 0.4453], ["Si", 0.8333, 0.0, 0.4453], ["Si", 0.6667, 0.1667, 0.4453], ["Si", 0.8333, 0.5, 0.4453], ["Si", 0.0, 0.8333, 0.4453], ["Si", 0.0, 0.3333, 0.4453], ["C", 1.0, 0.5, 0.4313], ["C", 0.1667, 0.8333, 0.4313], ["C", 0.0, 0.0, 0.4313], ["C", 0.1667, 0.3333, 0.4313], ["C", 0.3333, 0.6667, 0.4313], ["C", 0.3333, 0.1667, 0.4313], ["C", 0.5, 0.5, 0.4313], ["C", 0.6667, 0.8333, 0.4313], ["C", 0.5, 1.0, 0.4313], ["C", 0.6667, 0.3333, 0.4313], ["C", 0.8333, 0.6667, 0.4313], ["C", 0.8333, 0.1667, 0.4313], ["Si", 1.0, 0.5, 0.3888], ["Si", 0.1667, 0.8333, 0.3888], ["Si", 0.0, 0.0, 0.3888], ["Si", 0.1667, 0.3333, 0.3888], ["Si", 0.3333, 0.6667, 0.3888], ["Si", 0.3333, 0.1667, 0.3888], ["Si", 0.5, 0.5, 0.3888], ["Si", 0.6667, 0.8333, 0.3888], ["Si", 0.5, 1.0, 0.3888], ["Si", 0.6667, 0.3333, 0.3888], ["Si", 0.8333, 0.6667, 0.3888], ["Si", 0.8333, 0.1667, 0.3888], ["C", 0.1667, 0.6667, 0.3747], ["C", 0.3333, 0.0, 0.3747], ["C", 0.1667, 0.1667, 0.3747], ["C", 0.3333, 0.5, 0.3747], ["C", 0.5, 0.8333, 0.3747], ["C", 0.5, 0.3333, 0.3747], ["C", 0.6667, 0.6667, 0.3747], ["C", 0.8333, 0.0, 0.3747], ["C", 0.6667, 0.1667, 0.3747], ["C", 0.8333, 0.5, 0.3747], ["C", 0.0, 0.8333, 0.3747], ["C", 0.0, 0.3333, 0.3747], ["H", 0.1667, 0.6667, 0.3507], ["H", 0.3333, 0.0, 0.3507], ["H", 0.1667, 0.1667, 0.3507], ["H", 0.3333, 0.5, 0.3507], ["H", 0.5, 0.8333, 0.3507], ["H", 0.5, 0.3333, 0.3507], ["H", 0.6667, 0.6667, 0.3507], ["H", 0.8333, 0.0, 0.3507], ["H", 0.6667, 0.1667, 0.3507], ["H", 0.8333, 0.5, 0.3507], ["H", 0.0, 0.8333, 0.3507], ["H", 0.0, 0.3333, 0.3507], ["Si", 0.0026, 0.5033, 0.0004], ["Si", 0.1617, 0.8284, 0.0006], ["Si", 0.0078, 0.005, 0.9988], ["Si", 0.166, 0.3319, 0.0002], ["Si", 0.3375, 0.673, 0.0005], ["Si", 0.3347, 0.1729, 0.9993], ["Si", 0.4996, 0.5041, 0.9982], ["Si", 0.666, 0.8377, 0.9985], ["Si", 0.4948, 0.0003, 0.999], ["Si", 0.6691, 0.3396, 0.9983], ["Si", 0.8329, 0.6754, 0.9992], ["Si", 0.8331, 0.1686, 0.0075], ["C", 0.1684, 0.6672, 0.0151], ["C", 0.3303, 0.0019, 0.0133], ["C", 0.1686, 0.1693, 0.0144], ["C", 0.3321, 0.5014, 0.0135], ["C", 0.5031, 0.8394, 0.0142], ["C", 0.502, 0.3373, 0.0134], ["C", 0.6651, 0.6711, 0.0133], ["C", 0.8366, 0.0022, 0.0131], ["C", 0.6652, 0.1688, 0.013], ["C", 0.8352, 0.5059, 0.013], ["C", 0.9999, 0.8371, 0.0143], ["C", 0.0003, 0.3351, 0.0146], ["Si", 0.1669, 0.6669, 0.0567], ["Si", 0.3323, 1.0, 0.0559], ["Si", 0.1676, 0.1668, 0.0564], ["Si", 0.3335, 0.4999, 0.0559], ["Si", 0.5003, 0.834, 0.0562], ["Si", 0.5003, 0.3344, 0.0557], ["Si", 0.6657, 0.667, 0.0558], ["Si", 0.8339, 0.9994, 0.0568], ["Si", 0.6655, 0.1668, 0.0567], ["Si", 0.8334, 0.5018, 0.0557], ["Si", 0.0002, 0.8342, 0.0563], ["Si", 0.0007, 0.3341, 0.0574], ["C", 0.1667, 0.5, 0.0705], ["C", 0.3333, 0.8333, 0.0705], ["C", 0.1667, 1.0, 0.0705], ["C", 0.3333, 0.3333, 0.0705], ["C", 0.5, 0.6667, 0.0705], ["C", 0.5, 0.1667, 0.0705], ["C", 0.6667, 0.5, 0.0705], ["C", 0.8333, 0.8333, 0.0705], ["C", 0.6667, 1.0, 0.0705], ["C", 0.8333, 0.3333, 0.0705], ["C", 0.0, 0.6667, 0.0705], ["C", 0.0, 0.1667, 0.0705], ["Si", 0.1667, 0.5, 0.113], ["Si", 0.3333, 0.8333, 0.113], ["Si", 0.1667, 1.0, 0.113], ["Si", 0.3333, 0.3333, 0.113], ["Si", 0.5, 0.6667, 0.113], ["Si", 0.5, 0.1667, 0.113], ["Si", 0.6667, 0.5, 0.113], ["Si", 0.8333, 0.8333, 0.113], ["Si", 0.6667, 1.0, 0.113], ["Si", 0.8333, 0.3333, 0.113], ["Si", 0.0, 0.6667, 0.113], ["Si", 0.0, 0.1667, 0.113], ["C", 0.1667, 0.6667, 0.1271], ["C", 0.3333, 0.0, 0.1271], ["C", 0.1667, 0.1667, 0.1271], ["C", 0.3333, 0.5, 0.1271], ["C", 0.5, 0.8333, 0.1271], ["C", 0.5, 0.3333, 0.1271], ["C", 0.6667, 0.6667, 0.1271], ["C", 0.8333, 0.0, 0.1271], ["C", 0.6667, 0.1667, 0.1271], ["C", 0.8333, 0.5, 0.1271], ["C", 0.0, 0.8333, 0.1271], ["C", 0.0, 0.3333, 0.1271], ["Si", 0.1667, 0.6667, 0.1695], ["Si", 0.3333, 0.0, 0.1695], ["Si", 0.1667, 0.1667, 0.1695], ["Si", 0.3333, 0.5, 0.1695], ["Si", 0.5, 0.8333, 0.1695], ["Si", 0.5, 0.3333, 0.1695], ["Si", 0.6667, 0.6667, 0.1695], ["Si", 0.8333, 0.0, 0.1695], ["Si", 0.6667, 0.1667, 0.1695], ["Si", 0.8333, 0.5, 0.1695], ["Si", 0.0, 0.8333, 0.1695], ["Si", 0.0, 0.3333, 0.1695], ["C", 1.0, 0.5, 0.1834], ["C", 0.1667, 0.8333, 0.1834], ["C", 0.0, 0.0, 0.1834], ["C", 0.1667, 0.3333, 0.1834], ["C", 0.3333, 0.6667, 0.1834], ["C", 0.3333, 0.1667, 0.1834], ["C", 0.5, 0.5, 0.1834], ["C", 0.6667, 0.8333, 0.1834], ["C", 0.5, 1.0, 0.1834], ["C", 0.6667, 0.3333, 0.1834], ["C", 0.8333, 0.6667, 0.1834], ["C", 0.8333, 0.1667, 0.1834], ["Si", 1.0, 0.5, 0.2259], ["Si", 0.1667, 0.8333, 0.2259], ["Si", 0.0, 0.0, 0.2259], ["Si", 0.1667, 0.3333, 0.2259], ["Si", 0.3333, 0.6667, 0.2259], ["Si", 0.3333, 0.1667, 0.2259], ["Si", 0.5, 0.5, 0.2259], ["Si", 0.6667, 0.8333, 0.2259], ["Si", 0.5, 1.0, 0.2259], ["Si", 0.6667, 0.3333, 0.2259], ["Si", 0.8333, 0.6667, 0.2259], ["Si", 0.8333, 0.1667, 0.2259], ["C", 0.1667, 0.6667, 0.2401], ["C", 0.3333, 0.0, 0.2401], ["C", 0.1667, 0.1667, 0.2401], ["C", 0.3333, 0.5, 0.2401], ["C", 0.5, 0.8333, 0.2401], ["C", 0.5, 0.3333, 0.2401], ["C", 0.6667, 0.6667, 0.2401], ["C", 0.8333, 0.0, 0.2401], ["C", 0.6667, 0.1667, 0.2401], ["C", 0.8333, 0.5, 0.2401], ["C", 0.0, 0.8333, 0.2401], ["C", 0.0, 0.3333, 0.2401], ["H", 0.1667, 0.6667, 0.2641], ["H", 0.3333, 0.0, 0.2641], ["H", 0.1667, 0.1667, 0.2641], ["H", 0.3333, 0.5, 0.2641], ["H", 0.5, 0.8333, 0.2641], ["H", 0.5, 0.3333, 0.2641], ["H", 0.6667, 0.6667, 0.2641], ["H", 0.8333, 0.0, 0.2641], ["H", 0.6667, 0.1667, 0.2641], ["H", 0.8333, 0.5, 0.2641], ["H", 0.0, 0.8333, 0.2641], ["H", 0.0, 0.3333, 0.2641], ["Y", 0.7367, 0.5581, 0.8631], ["O", 0.8232, 0.6649, 0.6531], ["O", 0.5029, 0.1182, 0.8136], ["Y", 0.7214, 0.9817, 0.7429], ["O", 0.2526, 0.1289, 0.9062], ["Y", 0.3612, 0.2209, 0.7342], ["O", 0.5034, 0.3629, 0.8787], ["O", 0.145, 0.8058, 0.9646], ["O", 0.7339, 0.232, 0.8589], ["O", 0.9938, 0.9909, 0.6541], ["O", 0.8361, 0.6968, 0.9628], ["O", 0.2355, 0.5984, 0.8406], ["Y", 0.5413, 0.3795, 0.9313], ["O", 0.9786, 0.35, 0.8146], ["Y", 0.8725, 0.6782, 0.747], ["O", 0.7726, 0.8046, 0.7641], ["O", 0.6864, 0.2331, 0.7708], ["O", 0.9967, 0.7899, 0.7895], ["O", 0.5444, 0.9592, 0.7065], ["O", 0.9924, 0.0869, 0.9076], ["O", 0.1918, 0.6163, 0.7093], ["Y", 0.3061, 0.4937, 0.6845], ["O", 0.663, 0.3363, 0.6506], ["O", 0.3525, 0.6882, 0.9644], ["O", 0.8571, 0.0725, 0.7822], ["O", 0.0194, 0.0146, 0.9618], ["Y", 0.8386, 0.8646, 0.9289], ["Y", 0.1539, 0.2996, 0.8005], ["Y", 0.0468, 0.5958, 0.8041], ["O", 0.9867, 0.8103, 0.7034], ["Y", 0.6493, 0.1657, 0.6802], ["O", 0.4818, 0.4964, 0.6523], ["Y", 0.9528, 0.6196, 0.9332], ["O", 0.8231, 0.1603, 0.6512], ["O", 0.3394, 0.6946, 0.9036], ["Ti", 0.5767, 0.313, 0.7906], ["O", 0.3813, 0.2392, 0.7823], ["Ti", 0.5149, 0.8254, 0.6746], ["O", 0.7082, 0.6742, 0.7091], ["Ti", 0.1528, 0.1894, 0.9304], ["O", 0.8865, 0.944, 0.8334], ["O", 0.5029, 0.9803, 0.6506], ["Ti", 0.7897, 0.3594, 0.7388], ["O", 0.8311, 0.2301, 0.7175], ["Y", 0.7331, 0.1412, 0.8139], ["O", 0.3543, 0.5137, 0.7856], ["Y", 0.2016, 0.5179, 0.9351], ["Y", 0.4906, 0.1521, 0.863], ["O", 0.6792, 0.8886, 0.8977], ["O", 0.0904, 0.8261, 0.9051], ["O", 0.149, 0.317, 0.9637], ["O", 0.4819, 0.0003, 0.9627], ["Ti", 0.9169, 0.933, 0.7934], ["Y", 0.9613, 0.3861, 0.8631], ["O", 0.3528, 0.68, 0.6515], ["Y", 0.5333, 0.6058, 0.7501], ["O", 0.1894, 0.265, 0.8451], ["O", 0.0141, 0.497, 0.9643], ["Ti", 0.8317, 0.81, 0.6834], ["Y", 0.2565, 0.9859, 0.7968], ["O", 0.3295, 0.1804, 0.962], ["O", 0.9571, 0.5828, 0.8486], ["O", 0.6704, 0.339, 0.9622], ["O", 0.5189, 0.8099, 0.7633], ["O", 0.1049, 0.0747, 0.7878], ["O", 0.8281, 0.9614, 0.7029], ["O", 0.2808, 0.9787, 0.7323], ["Y", 0.5106, 0.8633, 0.9286], ["O", 0.3384, 0.1569, 0.6524], ["O", 0.6673, 0.8269, 0.6526], ["O", 0.5736, 0.6491, 0.851], ["O", 0.4972, 0.5048, 0.9619], ["O", 0.4347, 0.9941, 0.8995], ["O", 0.6529, 0.4695, 0.7599], ["Y", 0.0747, 0.9932, 0.8703], ["O", 0.9973, 0.481, 0.65], ["Y", 0.0306, 0.6303, 0.6826], ["O", 0.828, 0.4993, 0.7086], ["Y", 0.982, 0.1731, 0.6843], ["O", 0.2628, 0.7773, 0.7867], ["O", 0.0516, 0.5271, 0.902], ["Y", 0.1886, 0.003, 0.6839], ["O", 0.1607, 0.8253, 0.6524], ["O", 0.5613, 0.2586, 0.7115], ["O", 0.8437, 0.7961, 0.8789], ["Ti", 0.7034, 0.8408, 0.8598], ["Y", 0.2052, 0.7435, 0.8752], ["O", 0.2367, 0.9549, 0.8461], ["Y", 0.3572, 0.4495, 0.8675], ["O", 0.4742, 0.7007, 0.7051], ["Y", 0.3389, 0.8053, 0.7367], ["O", 0.7482, 0.5279, 0.9101], ["O", 0.1539, 0.3288, 0.652], ["O", 0.677, 0.8581, 0.9619], ["O", 0.4286, 0.4367, 0.7158], ["O", 0.934, 0.5047, 0.761], ["Y", 0.285, 0.9815, 0.935], ["O", 0.6513, 0.4158, 0.8227], ["Y", 0.4219, 0.7234, 0.8097], ["Y", 0.6177, 0.4605, 0.6853], ["O", 0.6153, 0.9124, 0.8326], ["O", 0.2485, 0.3702, 0.9099], ["O", 0.1658, 0.1772, 0.707]]}, "definitions": "The barrier for holes is the channel's valence edge less the insulator's, and that for electrons is the insulator's conduction edge less the channel's. By our own rule, the glass's valence edge passes over one filled level for every 20 anions, which in oxides usually puts it 0.2 to 0.7 eV under the highest, and with nitrogen can put it further. Its conduction edge passes over up to as many empty levels that are spread over fewer than ten atoms.", "run_times": ["r²SCAN and HSE06 on the channel's crystal (8 atoms): 8 s on 16 vCPUs (Intel Xeon).", "melt, quench and vibrations of the glass with PET-MAD, 6 runs (104 atoms): 2,164 to 2,673 s each on 4 vCPUs (AMD EPYC).", "r²SCAN relaxation of the glass in the DFT code, 6 runs (104 atoms): 203 to 1,506 s each on 16 vCPUs (AMD EPYC, Intel Xeon).", "levels of the glass in the DFT code, once with HSE06 and twice with dielectric-dependent PBE0, 6 runs (104 atoms): 273 to 730 s each on 16 vCPUs (AMD EPYC, Intel Xeon).", "melt and quench of the insulator on the channel with PET-MAD, 10 runs (271 atoms): 1,185 to 1,852 s each on 16 vCPUs (AMD EPYC).", "r²SCAN relaxation of the stack in the DFT code, 10 runs (367 atoms): 269 to 738 s each on 16 vCPUs (Intel Xeon)."]}